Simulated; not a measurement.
{"step": "SiH3N(CH3)2* → N(CH3)2* + SiH3*", "covered_by": "Si*, 16 in the cell, or 13.7 a nm²", "face": "CoSi(100)", "about": "Part of a network of reactions for the thermal atomic layer deposition of CoSi on itself. The slab was cut from the crystal at rev-vdW-DF2's lattice (a = 4.419 Å), and is 7.5 Å thick, with its lowest 50% of atoms held and Co and Si outermost. In rev-vdW-DF2 it had the lowest surface energy, by only 1 to 3%, of 29 endings of 6 low-index faces that aren't polar, each in its smallest cell, at chemical potentials midway between those of the film's equilibria with its two neighbouring solids. In rev-vdW-DF2's tests of this slab with Cl, CO and an adatom, a finer k-mesh than the energies' moved an energy of adsorption by up to 0.008 eV (0.5%), a wider cell (where the site was the same) by 0.005 eV (0.3%), and more held layers by 0.01 eV (0.7%), where the percentages are of those energies' mean size. The clean slab has no moment in rev-vdW-DF2, but r²SCAN+rVV10 has a magnetic state that is 20 meV an atom lower, which isn't used.", "method": "Plane-wave PAW DFT in our DFT code. rev-vdW-DF2 made the structures and vibrations, from starts that learned potentials proposed, and r²SCAN+rVV10, optB88-vdW and RPBE are single points on those structures. optB88-vdW is close kin to rev-vdW-DF2, so their agreement shows little. RPBE has no dispersion, so it binds large fragments too weakly, to the slab and to each other. A star marks what is adsorbed. Energies are electronic, with no zero-point energy unless they say so. PET-MAD ran with D3 dispersion. The slab is Co48Si48, with its lowest 48 atoms held, in a cell of 1.17 nm² by 27.5 Å, with a dipole correction. Its k-mesh is 2×2 shifted for structures and 3×3 for energies, which are extrapolated from a Gaussian smearing of 0.2 eV. Each energy had a search for lower electronic states. rev-vdW-DF2's also tested for a magnet, and the other methods have spin only where it found one. In a bond or a structure the slab's atoms are marked (s) and the layer's (l), and z is from the slab's highest atom under the layer alone. Atoms count as bonded within 1.22 times the sum of their covalent radii plus 0.1 Å, and hollows of different stacking aren't told apart. Wavenumbers are with the slab held still, so by the reduced mass the stretch of a bond to one of its atoms is too low, by up to about half where that atom is much the lighter. The layer is held still too, so the stretch of a heavy atom's bond to one of its light atoms can be several times too low. The layer serves as the surface. Its atoms stay near their places in the lowest arrangement found in which all touch the slab, and none of the slab's moves by over about 1.8 Å. Each energy is taken against that layer alone. Whatever the equation names is added to the whole layer. Whether such a layer would form, or last at a process's temperature, isn't tested here. Each reactant and product is at its lowest found, in a cell of its own with the whole layer. But SiH3N(CH3)2* was sought by landing the free molecule, so a lower form may lie behind a barrier. A path may pass through such a form, and the values still count from the given one.", "the_layer_alone_in_rev-vdW-DF2": {"copies_by_their_bonds": {"Si to 1 Co and 1 Si": 6, "Si to 2 Co and 1 Si": 3, "Si to 1 Co": 2, "Si to 2 Co and 2 Si": 2, "Si to 1 Si": 2, "Si to 2 Co and 3 Si": 1}, "contacts_of_bonding_length_between_copies": {"Si–Si": 22}}, "search": "The learned potential PET-MAD began 18 scans and 40 guesses with the bonds half made, and refined the lowest. DFT tried 3 of its lowest paths, and a lower one may exist. Moves between sites are taken to be faster than the step.", "known_errors": ["Against 15 barriers of small molecules on Ru, Rh, Ir and NiAl, derived from measurements (three are those of functionals that match molecular beams, one of them RPBE), the mean absolute error was 0.41 eV (46% of the mean size) in rev-vdW-DF2, 0.50 (55%) in r²SCAN+rVV10, 0.35 (39%) in optB88-vdW and 0.16 (18%) in RPBE. On average rev-vdW-DF2 put the 7 from the gas 0.56 eV (77%) too low, the 5 splittings on the surface 0.29 eV (31%) too low and the 3 recombinations 0.28 eV (22%) too high. In rev-vdW-DF2, 29 differences between them of over 0.2 eV (0.87 on average) were 58% off, and 86% had the right sign. So rev-vdW-DF2 missed our pass mark (0.2 eV and 25%, with differences under 50% off and 85% right in sign). RPBE met it. Trends between faces are barely tested. No measured case had a halogen, a precursor or a large ligand, or was on Mo or a silicide.", "That check is of clean faces. Among spectators only two values were checked, water's binding among O on Ru and CO's barrier to burning among O on Rh (with 0.44 of a layer, against the measured 0.5), and the mean absolute error was 0.18 eV (20% of the mean size) in rev-vdW-DF2, 0.33 (37%) in r²SCAN+rVV10, 0.18 (21%) in optB88-vdW and 0.27 (30%) in RPBE. These are too few for a pass.", "A lower arrangement may exist. A fragment that is no step's reactant has seldom had such a start.", "Of 161 random states and tops on covered faces, a search twice as long from another seed found one lower by over 0.1 eV for 29 (18%), by 1.12 eV at most, and only a higher one for 25. It found one for 1 of the 2 that had none.", "In 14 random cases with no spin in the narrower cells, VASP's r²SCAN+rVV10 gave the saddles' heights over their two ends within 0.008 eV of this program's on average (1.0% of their mean size), and 0.04 eV at worst."], "outcome": "The top is a saddle that was converged on DFT's forces, with a negative curvature along its mode. DFT relaxations from its two sides gave the structures before and after it. Those could stop at 0.05 eV/Å, so either may be a shelf and no true minimum.", "top_above_the_reactants_eV": {"covered": {"rev-vdW-DF2": 0.43, "r²SCAN+rVV10": 0.45, "optB88-vdW": 0.47, "RPBE": 0.48, "range": "0.05 eV, 11% of their mean size (0.04 eV without RPBE)"}, "clean": {"r²SCAN+rVV10": 1.12, "RPBE": 1.05}}, "top_above_the_free_molecule_eV": {"covered": {"rev-vdW-DF2": -0.53, "r²SCAN+rVV10": -0.62, "optB88-vdW": -0.53, "RPBE": 0.44, "range": "1.06 eV, 200% of their mean size (0.09 eV without RPBE)", "signs": "differ, but only by RPBE's"}, "clean": {"r²SCAN+rVV10": -1.23, "optB88-vdW": -0.94, "RPBE": 0.24}}, "rise_of_the_top_from_the_clean_face_eV": {"r²SCAN+rVV10": 0.6, "optB88-vdW": 0.41, "RPBE": 0.2, "signs": "agree"}, "rates": {"about": "By transition-state theory, at kT/h over the highest in free energy of the top and the two sides, with no tunnelling, diffusion or count of equivalent paths. Where two fragments meet, a constant is per site, and is to be multiplied by both coverages. The adsorbate's atoms vibrate harmonically on a rigid slab, with imaginary modes and those under 50 cm⁻¹ raised to that, which understates the entropy of what is loosely bound. They leave out the layer's own vibrations and the entropy of its arrangements. The products apart have no energy here, so no rise to them is counted.", "°C": [200, 300, 400], "forward": {"rev-vdW-DF2_zero_point_change_to_the_top_eV": -0.04, "rev-vdW-DF2_prefactor_over_the_top_at_300_°C_per_s": "2.4e+12", "log10_rate_constant_per_s": {"rev-vdW-DF2": [8.1, 8.9, 9.4], "r²SCAN+rVV10": [8.0, 8.8, 9.3], "optB88-vdW": [7.7, 8.6, 9.2], "RPBE": [7.7, 8.5, 9.1], "range": [0.4, 0.4, 0.3], "range_without_RPBE": [0.4, 0.3, 0.2]}}, "from_the_gas": {"about": "Of an ideal gas that is trapped at every collision, and then either leaves or takes this step, on 15 sites a nm².", "collisions_per_site_and_s_at_10_Pa": [9300.0, 8500.0, 7800.0], "log10_chance_per_collision": {"rev-vdW-DF2": [-0.5, -1.2, -1.7], "r²SCAN+rVV10": [-0.1, -0.6, -1.1], "optB88-vdW": [-0.6, -1.3, -1.8], "RPBE": [-10.8, -9.8, -9.0], "range": [10.7, 9.2, 7.9], "range_without_RPBE": [0.5, 0.7, 0.7]}}}, "in_rev-vdW-DF2": {"apart": {"SiH3N(CH3)2*": "N to 1 Si", "SiH3*": "Si to 1 Si"}, "along_the_path": {"before": {"eV_against_the_top_on_the_structures_mesh": -0.36, "parting_N5–Si10_Å": 1.83, "bonded": "N to 1 Si"}, "top": {"eV_against_the_top_on_the_structures_mesh": 0.0, "parting_N5–Si10_Å": 2.0, "bonded": "N to 1 Si; Si to 1 Si"}, "after": {"eV_against_the_top_on_the_structures_mesh": -0.69, "parting_N5–Si10_Å": 3.56, "bonded": "N to 1 Si; Si to 1 Si"}}, "at_the_top": {"bonds_to_the_slab_Å": {"N5–Si(l)": [1.91], "Si10–Si(l)": [2.71]}, "own_bonds_Å": {"C1–N5": 1.49, "N5–C6": 1.49, "N5–Si10": 2.0, "Si10–H11": 1.49, "Si10–H12": 1.51, "Si10–H13": 1.51}, "bader_charge_e": -0.29, "bader_charges_e": {"C1": 0.28, "N5": -1.45, "C6": 0.26, "Si10": 2.41}, "work_function_eV": {"the_layer_alone": 4.54, "with_it": 3.9}, "wavenumbers_cm-1": "178i 63 75 103 193 202 218 248 276 284 298 441 472 552 693 851 862 896 997 1044 1064 1098 1146 1199 1374 1399 1421 1432 1441 1449 1988 2051 2139 2918 2930 2992 2998 3000 3024"}}, "notes": ["SiH3N(CH3)2* is bound differently on the clean face (N to 1 Si; Si to 1 Co and 1 Si; H to 1 Co), so the two faces' values are of unlike states.", "SiH3N(CH3)2* is taken as it lands from the gas, with no full bond from its Si to the slab. A form with one may be much lower, and may be the one in which it lands on another face.", "The two faces' tops are bound in unlike ways, so their difference includes a change of path."], "doubts": ["Some of these results are doubtful; see the notes after them."], "notes_on_the_results": {"doubts": ["In rev-vdW-DF2 2 of 5 starts of SiH3N(CH3)2* on the clean face didn't stay as they were. The lowest of those became SiH2N(CH3)2* + H*, 0.10 eV below the given state, which may be short-lived.", "On PET-MAD 37 of 112 starts of SiH3N(CH3)2* on the clean face broke up, so it may split as it lands. Its state is only the lowest that stayed whole."]}, "run_times": ["a search for a fragment's layers with the learned potential PET-MAD (120 atoms): 4,148 s on 16 vCPUs (AMD EPYC).", "anneals by molecular dynamics, and relaxations with a learned potential, and not DFT (112 atoms): 157 s on one shared H100.", "relaxations with a learned potential, and not DFT (112 atoms): 2 s on one shared H100.", "rev-vdW-DF2 relaxation of a slab in our DFT code, 5 runs (112 atoms): 84 to 269 s each on 16 vCPUs (AMD EPYC).", "rev-vdW-DF2 single point on a slab in our DFT code, with a search for lower electronic states, 4 runs (112 to 125 atoms): 28 to 1,867 s each on 16 vCPUs (AMD EPYC, Intel Xeon).", "a search for a fragment's poses with the learned potential PET-MAD (125 atoms): 1,240 s on 16 vCPUs (Intel Xeon).", "a search for a step's saddles with the learned potential PET-MAD (125 atoms): 1,554 s on 16 vCPUs (Intel Xeon).", "rev-vdW-DF2 search for a saddle and its ends in our DFT code, with the learned potential PET-MAD choosing the steps (125 atoms): 911 s on 16 vCPUs (AMD EPYC).", "r²SCAN+rVV10 single point on a slab in our DFT code, with a search for lower electronic states, 2 runs (112 to 125 atoms): 232 to 271 s each on 16 vCPUs (Intel Xeon).", "optB88-vdW single point on a slab in our DFT code, with a search for lower electronic states, 2 runs (112 to 125 atoms): 52 to 248 s each on 16 vCPUs (AMD EPYC).", "RPBE single point on a slab in our DFT code, with a search for lower electronic states, 2 runs (112 to 125 atoms): 97 to 229 s each on 16 vCPUs (AMD EPYC, Intel Xeon).", "rev-vdW-DF2 force constants of an adsorbate by finite differences in our DFT code, 3 runs (125 atoms): 476 to 1,668 s each on 16 vCPUs (AMD EPYC, Intel Xeon)."]}